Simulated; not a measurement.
{"formula": "Ni19Ge12", "space_group": "C2", "property": "electric field gradients and quadrupole couplings", "method": {"name": "r²SCAN", "program": "our DFT code", "known_error": "In our tests on 74 crystals, 83 quadrupole couplings of various elements lay typically 10% from the measured ones, and within 25% four times in five, though small ones can be far off."}, "notes": ["The gradients are for atoms at rest. Vzz is the tensor's principal value of largest size. A coupling is the size of eQVzz/h, for the isotope's tabulated quadrupole moment Q (Stone, IAEA, INDC(NDS)-0833, 2021). A site's number counts its element's sites in the structure's order."], "caution": "Some of these results are doubtful; see the notes after them.", "structure": {"cell": {"a": 11.53, "b": 6.644, "c": 9.98, "beta": 90.02}, "sites": [["Ni", "2a", 0, 0, 0], ["Ni", "4c", -0.0007, 0.3291, 0.2417], ["Ni", "4c", 0.0046, 0.67, 0.626], ["Ni", "4c", 0.0126, 0.6636, 0.8773], ["Ni", "4c", 0.1591, 0.1526, 0.6257], ["Ni", "4c", 0.1602, 0.161, 0.374], ["Ni", "4c", 0.1658, 0.8267, 0.2478], ["Ni", "4c", 0.1702, 0.4976, 0.4995], ["Ni", "4c", 0.172, 0.1479, 0.8768], ["Ni", "4c", 0.1778, 0.1732, 0.1238], ["Ge", "2a", 0, 0.35, 0], ["Ge", "2b", 0, 0.3075, 0.5], ["Ge", "4c", 0.0154, 0.9795, 0.7524], ["Ge", "4c", 0.1492, 0.8449, 0.4979], ["Ge", "4c", 0.1683, 0.5241, 0.7478], ["Ge", "4c", 0.1754, 0.8233, 0.0041], ["Ge", "4c", 0.1817, 0.4791, 0.2518]], "relaxed_in": "r²SCAN", "starting_structure": "a calculated one from the Materials Project"}, "values": {"sites": {"Ni1": {"Vzz_1e21_V_per_m2": -0.74, "asymmetry": 0.09, "isotope": "61Ni", "quadrupole_coupling_size_MHz": 2.89, "highest_NQR_line_MHz": 1.45}, "Ni2": {"Vzz_1e21_V_per_m2": 0.76, "asymmetry": 0.46, "isotope": "61Ni", "quadrupole_coupling_size_MHz": 2.97, "highest_NQR_line_MHz": 1.54}, "Ni3": {"Vzz_1e21_V_per_m2": -1.68, "asymmetry": 0.34, "isotope": "61Ni", "quadrupole_coupling_size_MHz": 6.59, "highest_NQR_line_MHz": 3.36}, "Ni4": {"Vzz_1e21_V_per_m2": -2.86, "asymmetry": 0.46, "isotope": "61Ni", "quadrupole_coupling_size_MHz": 11.2, "highest_NQR_line_MHz": 5.8}, "Ni5": {"Vzz_1e21_V_per_m2": -2.15, "asymmetry": 0.2, "isotope": "61Ni", "quadrupole_coupling_size_MHz": 8.44, "highest_NQR_line_MHz": 4.24}, "Ni6": {"Vzz_1e21_V_per_m2": -2.22, "asymmetry": 0.24, "isotope": "61Ni", "quadrupole_coupling_size_MHz": 8.69, "highest_NQR_line_MHz": 4.38}, "Ni7": {"Vzz_1e21_V_per_m2": -0.51, "asymmetry": 0.96, "isotope": "61Ni", "quadrupole_coupling_size_MHz": 1.99, "highest_NQR_line_MHz": 1.14}, "Ni8": {"Vzz_1e21_V_per_m2": 0.85, "asymmetry": 0.67, "isotope": "61Ni", "quadrupole_coupling_size_MHz": 3.31, "highest_NQR_line_MHz": 1.78}, "Ni9": {"Vzz_1e21_V_per_m2": -2.46, "asymmetry": 0.55, "isotope": "61Ni", "quadrupole_coupling_size_MHz": 9.64, "highest_NQR_line_MHz": 5.06}, "Ni10": {"Vzz_1e21_V_per_m2": -2.17, "asymmetry": 0.72, "isotope": "61Ni", "quadrupole_coupling_size_MHz": 8.51, "highest_NQR_line_MHz": 4.61}, "Ge1": {"Vzz_1e21_V_per_m2": 13.2, "asymmetry": 0.41, "Vzz_axis": "along a", "isotope": "73Ge", "quadrupole_coupling_size_MHz": 62.4, "highest_NQR_line_MHz": 10.3}, "Ge2": {"Vzz_1e21_V_per_m2": -10.5, "asymmetry": 0.05, "Vzz_axis": "along a", "isotope": "73Ge", "quadrupole_coupling_size_MHz": 49.7, "highest_NQR_line_MHz": 8.29}, "Ge3": {"Vzz_1e21_V_per_m2": -11.9, "asymmetry": 0.15, "Vzz_axis": "at 34° to its shortest bond (to Ni)", "isotope": "73Ge", "quadrupole_coupling_size_MHz": 56.5, "highest_NQR_line_MHz": 9.4}, "Ge4": {"Vzz_1e21_V_per_m2": -12.3, "asymmetry": 0.24, "Vzz_axis": "at 35° to its shortest bond (to Ni)", "isotope": "73Ge", "quadrupole_coupling_size_MHz": 58.5, "highest_NQR_line_MHz": 9.7}, "Ge5": {"Vzz_1e21_V_per_m2": -11.7, "asymmetry": 0.37, "Vzz_axis": "along a", "isotope": "73Ge", "quadrupole_coupling_size_MHz": 55.5, "highest_NQR_line_MHz": 9.14}, "Ge6": {"Vzz_1e21_V_per_m2": -10.1, "asymmetry": 0.61, "Vzz_axis": "towards a neighbouring Ni", "isotope": "73Ge", "quadrupole_coupling_size_MHz": 47.8, "highest_NQR_line_MHz": 7.73}, "Ge7": {"Vzz_1e21_V_per_m2": -12.0, "asymmetry": 0.34, "Vzz_axis": "at 33° to its shortest bond (to Ni)", "isotope": "73Ge", "quadrupole_coupling_size_MHz": 56.9, "highest_NQR_line_MHz": 9.39}}}, "ground_state": {"method": "r²SCAN", "program": "our DFT code", "energy_above_hull_meV_per_atom": 1, "magnetic_order": "none"}, "notes_on_the_results": {"notes": ["By Löwdin's projections, Ge1's p orbital along the axis of Vzz holds 0.90 electrons, and the two across it 1.07 each on average; Ge4's p orbital along the axis of Vzz holds 1.14 electrons, and the two across it 0.97 each on average; Ge7's p orbital along the axis of Vzz holds 1.14 electrons, and the two across it 0.96 each on average. These counts move charge from anions to cations, so they compare only between sites with like neighbours, and to about 0.03 electron. In our tests an imbalance of under 0.2 electron followed the gradient poorly.", "The gradient at Ni1, Ni2, Ni3, Ni4, Ni5, Ni6, Ni7, Ni8, Ni9 and Ni10 is less sure than the known error says. In our repeats of gradients over 0.3 × 10²¹ V/m² that passed our other checks, our DFT code's and VASP's sizes differed by over a quarter at 17 of 48 sites of Ni and 12 of 44 of Ir, against 4% of all others.", "At Ni1, Ni2, Ni3, Ni4, Ni5, Ni6, Ni7, Ni8, Ni9 and Ni10, a coarser mesh of k-points may change the gradient by up to a quarter, or by 0.04 × 10²¹ V/m² where it is small.", "Where the asymmetry is near 1, Vzz's sign and axis say little."]}, "run_times": {"this_property": ["Our DFT code, r²SCAN single point with electric field gradients, 2 runs (31 atoms): 1.9 min (160 k-points) and 3.7 min (288 k-points) on 16 vCPUs (AMD EPYC).", "Our DFT code, r²SCAN single point (31 atoms, 288 k-points): 3.6 min on 16 vCPUs (AMD EPYC).", "Together these used 2.5 vCPU-hours."]}}